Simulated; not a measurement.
{"formula": "Gd5Y11O24", "space_group": "P1", "property": "surface energy and band edges", "of": {"face": "(-3 1 1)", "terminations": ["3 O, with 3 O at 0.26 Å, 3 O at 0.41 Å, 3 O at 0.54 Å and Gd2Y4 at 0.87 Å beneath it as cut", "3 O, with 3 O at 0.24 Å, 3 O at 0.40 Å, 3 O at 0.51 Å and Gd3Y3 at 0.86 Å beneath it as cut"]}, "method": {"name": "r²SCAN on a slab, with HSE06 for the band edges that are marked so", "program": "dft", "known_error": "Magnets with a gap are untested, and on ten faces of other crystals ionisation energies were on average 0.8 eV too low in r²SCAN and 0.4 eV off in HSE06, and up to 1.7 and 1.1 too low."}, "notes": ["The slab was started in the crystal's magnetic order, and no other was tried at the face.", "The band edges are the crystal's own, and leave out the face's states in the gap, which either side may hold.", "The moments are sizes, for each element's outermost atoms, however deep those lie. Each is within a sphere whose radius is about 0.4 of its atom's shortest bond, so a change in that bond at the face changes the value by that alone.", "The cut breaks 9.1 Y–O (2.25 to 2.34 Å) and 3.0 Gd–O (2.28 to 2.36 Å) bonds per nm², for the two new faces together.", "The slab's two sides differ, so its energy and stress are their means, and any pair of numbers is in the order of the terminations.", "The slab's atoms weren't shaken in DFT, so any distortion that orders the orbitals at the face may have been missed. In our tests with a U on six faces whose ions have a choice of orbitals, shaking lowered two surface energies, by 12 and 23%.", "The slab is bare and stoichiometric. A learned potential (PET-OMat, with Tb for Gd) chose its cut and starting positions, from which r²SCAN relaxed it, with its middle held. A reconstruction may have been missed.", "The remaining notes are on the crystal's structure and ground state.", "The gap in r²SCAN is typically 20 to 30% too narrow, by our tests.", "r²SCAN can choose the wrong magnetic order, or give one to a crystal that really has none."], "caution": "The crystal's structure or ground state is in some doubt; see the notes after the results.", "structure": {"cell": {"a": 9.228, "b": 9.244, "c": 9.245, "alpha": 109.54, "beta": 109.39, "gamma": 109.44}, "sites": [["Gd", "1a", 0, 0, 0], ["Gd", "1a", 0.0315, 0.749, 0.2183], ["Gd", "1a", 0.3143, 0.7803, 0.0315], ["Gd", "1a", 0.7489, 0.2802, 0.9668], ["Gd", "1a", 0.8125, 0.7807, 0.5308], ["Y", "1a", 0.0319, 0.2493, 0.716], ["Y", "1a", 0.065, 0.5633, 0.5007], ["Y", "1a", 0.2503, 0.2829, 0.4686], ["Y", "1a", 0.2818, 0.0312, 0.7486], ["Y", "1a", 0.283, 0.5313, 0.2512], ["Y", "1a", 0.4971, 0.4965, 0.9981], ["Y", "1a", 0.5307, 0.8125, 0.7818], ["Y", "1a", 0.5318, 0.3134, 0.2823], ["Y", "1a", 0.5645, 0.0647, 0.4996], ["Y", "1a", 0.7793, 0.5295, 0.7479], ["Y", "1a", 0.782, 0.032, 0.2505], ["O", "1a", 0.011, 0.3024, 0.4891], ["O", "1a", 0.0134, 0.488, 0.2212], ["O", "1a", 0.0224, 0.0033, 0.2646], ["O", "1a", 0.0449, 0.8022, 0.4822], ["O", "1a", 0.0487, 0.7673, 0.9748], ["O", "1a", 0.055, 0.0452, 0.7913], ["O", "1a", 0.2385, 0.4962, 0.9794], ["O", "1a", 0.2532, 0.2635, 0.2114], ["O", "1a", 0.2717, 0.7927, 0.7793], ["O", "1a", 0.2926, 0.2701, 0.7174], ["O", "1a", 0.3157, 0.8015, 0.2938], ["O", "1a", 0.3243, 0.5628, 0.5211], ["O", "1a", 0.5089, 0.0179, 0.7049], ["O", "1a", 0.5105, 0.2914, 0.5208], ["O", "1a", 0.5167, 0.2577, 0.0189], ["O", "1a", 0.5449, 0.0649, 0.2408], ["O", "1a", 0.5501, 0.5704, 0.2779], ["O", "1a", 0.5549, 0.7594, 0.0105], ["O", "1a", 0.7365, 0.7567, 0.7376], ["O", "1a", 0.7474, 0.5405, 0.9865], ["O", "1a", 0.7709, 0.9916, 0.4775], ["O", "1a", 0.7888, 0.0697, 0.0213], ["O", "1a", 0.8123, 0.5172, 0.5094], ["O", "1a", 0.8236, 0.3031, 0.7574]], "relaxed_in": "r²SCAN", "starting_structure": "a guess, made by putting other elements into another crystal's structure, and relaxing or resizing it with learned potentials", "slab": {"atoms": 240, "thickness_A": 18.5, "surface_cell": {"a": 15.1, "b": 15.1, "gamma": 120.0}}}, "values": {"mean_surface_energy_J_per_m2": 1.04, "ionisation_energy_eV": [5.94, 5.95], "electron_affinity_eV": [1.64, 1.65], "ionisation_energy_hse06_eV": [6.71, 6.73], "electron_affinity_hse06_eV": [1.28, 1.29], "filled_surface_states_above_valence_top_eV": 0.45, "empty_surface_states_below_conduction_bottom_eV": 0.4, "mean_tensile_surface_stress_averaged_over_directions_N_per_m": 0.8, "outer_atoms_move_out_from_slab_middle_A": [{"O": -0.09}, {"O": -0.09}], "moment_within_spheres_of_topmost_atoms_μB": [{"Gd": 6.81}, {"Gd": 6.82}], "their_moment_within_spheres_in_the_crystal_μB": [{"Gd": 6.85}, {"Gd": 6.85}]}, "ground_state": {"method": "r²SCAN", "program": "dft", "energy_above_hull_meV_per_atom": 1, "magnetic_order": "ferrimagnetic", "kind_of_order_is_decided_in_this_method": false}, "notes_on_the_results": {"notes": ["The remaining notes are on the crystal's structure and ground state.", "The magnetic order is undecided, since the lowest states are too close to rank with confidence.", "The gap depends on the order: in r²SCAN and on the same k-points, another state, with opposed spins and no net moment, has a gap that is 0.05 eV wider."]}, "run_times": {"this_property": ["The learned potential PET-OMat, first guess at the structure, which DFT may not use (40 atoms): 13 s on 4 vCPUs (AMD EPYC).", "The learned potential PET-OMat, screening and relaxations of candidate slabs, 4 runs: from 84 s (at most 96 atoms, 1 face) to 4.8 min (at most 200 atoms, 7 faces) on 16 vCPUs (AMD EPYC), summing to 12 min.", "r²SCAN single point, 23 runs (spin-polarised): from 49 s (40 atoms, 32 k-points) to 11 min (240 atoms, 4 k-points, cell with vacuum) on 16 vCPUs (AMD EPYC), summing to 71 min.", "r²SCAN relaxation in a fixed cell, 9 runs (4 k-points, spin-polarised, cell with vacuum): from 1.8 min (80 atoms, 4 steps) to 7.6 min (160 atoms, 5 steps) on 16 vCPUs (AMD EPYC), summing to 28 min.", "r²SCAN relaxation in a fixed cell (240 atoms, 4 k-points, spin-polarised, cell with vacuum, 5 steps): 8.8 min on 32 vCPUs (AMD EPYC).", "r²SCAN single point with band energies, 7 runs (spin-polarised): from 20 s (40 atoms, 2×2×2 k-mesh, bands at 1 k-point) to 28 min (240 atoms, 4 k-points, bands at 14 k-points, cell with vacuum) on 16 vCPUs (AMD EPYC), summing to 60 min.", "HSE06 single point with band energies (40 atoms, 2×2×2 k-mesh, bands at 1 k-point, spin-polarised): 76 s on 32 vCPUs (AMD EPYC).", "HSE06 single point, 5 runs (spin-polarised, cell with vacuum): from 4.7 min (80 atoms, 4 k-points) to 6.6 min (160 atoms, 1 k-point) on 16 vCPUs (AMD EPYC), summing to 26 min.", "Together these used 58 vCPU-hours.", "These runs were for 5 cuts of its faces together."]}}